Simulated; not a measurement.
{"formula": "C10H9Cl2NO3", "space_group": "P-1", "property": "relaxed structure and formation energy", "method": {"name": "r²SCAN+rVV10", "program": "dft", "known_error": "On molecular and organic crystals with hydrogen in our tests, none with a Hubbard U, it put 14 formation energies 0.1 eV per atom below their measured enthalpies, and made volumes 5% too small, on average. Its competing phases and elements may have used any of our builds. Put on one zero, their energies agreed within 0.13 meV per atom in nine of ten, but about one magnetic run in fifty ended in another state."}, "notes": ["The hull is built from a list of measured and predicted phases of these elements, in the same method. Most of those were relaxed by a learned potential and then loosely by DFT, which in a few left the potential's cell as it was.", "The formation energy leaves out zero-point energy, which matters with so much hydrogen.", "The cohesive energy is relative to free atoms, and not to free molecules.", "An organic compound can lie far above the hull and still keep, since its bonds change only over high barriers.", "The groups are judged by their atoms' distances, and leave out bonds to metals.", "A label such as C1 counts that element's sites, in the structure's order.", "The formation energy is relative to graphite, H₂ molecules, O₂ molecules, N₂ molecules and Cl₂ molecules.", "Our list of phases has no other structure of this formula, so none was compared.", "In a crystal of molecules, the gap in r²SCAN+rVV10 was typically 35 to 45% narrower than by G₀W₀ in our tests."], "caution": "Some of these results are doubtful; see the notes after them.", "structure": {"cell": {"a": 7.078, "b": 7.722, "c": 10.607, "alpha": 83.82, "beta": 87.36, "gamma": 65.72}, "sites": [["C", "2i", 0.0609, 0.2374, 0.1256], ["C", "2i", 0.1003, 0.2532, 0.2593], ["C", "2i", 0.1056, 0.649, 0.9421], ["C", "2i", 0.2119, 0.1817, 0.5144], ["C", "2i", 0.2251, 0.0349, 0.4435], ["C", "2i", 0.2627, 0.1451, 0.6419], ["C", "2i", 0.2872, 0.8511, 0.5081], ["C", "2i", 0.3274, 0.9619, 0.7057], ["C", "2i", 0.3372, 0.816, 0.6366], ["C", "2i", 0.3819, 0.9262, 0.8437], ["H", "2i", 0.0397, 0.6551, 0.6928], ["H", "2i", 0.1789, 0.1217, 0.0798], ["H", "2i", 0.1661, 0.3253, 0.4698], ["H", "2i", 0.2192, 0.3091, 0.2646], ["H", "2i", 0.2554, 0.2624, 0.6925], ["H", "2i", 0.2418, 0.9607, 0.9019], ["H", "2i", 0.458, 0.016, 0.8678], ["H", "2i", 0.3901, 0.6703, 0.6796], ["H", "2i", 0.517, 0.223, 0.1295], ["O", "2i", 0.1769, 0.0613, 0.3199], ["O", "2i", 0.2743, 0.5595, 0.5085], ["O", "2i", 0.34, 0.6891, 0.3302], ["N", "2i", 0.3013, 0.6906, 0.4441], ["Cl", "2i", 0.1379, 0.6819, 0.0963], ["Cl", "2i", 0.3093, 0.4594, 0.8848]], "relaxed_in": "r²SCAN+rVV10", "before_relaxation": {"source": "a measured one from the Crystallography Open Database", "space_group": "P-1", "cell": {"a": 7.543, "b": 7.763, "c": 10.713, "alpha": 83.69, "beta": 88.78, "gamma": 67.23}, "sites": [["C", "2i", 0.0358, 0.234, 0.1279], ["C", "2i", 0.0768, 0.2544, 0.2592], ["C", "2i", 0.1144, 0.6567, 0.9414], ["C", "2i", 0.1985, 0.1898, 0.513], ["C", "2i", 0.2139, 0.0451, 0.4434], ["C", "2i", 0.2574, 0.1533, 0.6372], ["C", "2i", 0.2892, 0.8628, 0.5055], ["C", "2i", 0.3352, 0.9724, 0.6987], ["C", "2i", 0.3481, 0.8273, 0.6298], ["C", "2i", 0.4018, 0.9377, 0.8344], ["H", "2i", 0.0403, 0.6704, 0.7011], ["H", "2i", 0.1257, 0.1337, 0.0915], ["H", "2i", 0.1478, 0.3133, 0.4755], ["H", "2i", 0.1681, 0.3142, 0.2612], ["H", "2i", 0.2446, 0.2537, 0.6816], ["H", "2i", 0.3306, 0.8765, 0.8835], ["H", "2i", 0.3808, 0.0554, 0.8652], ["H", "2i", 0.3972, 0.7042, 0.6681], ["H", "2i", 0.4636, 0.1409, 0.1591], ["O", "2i", 0.1554, 0.0677, 0.3215], ["O", "2i", 0.2766, 0.5737, 0.4976], ["O", "2i", 0.3637, 0.7001, 0.3304], ["N", "2i", 0.311, 0.7024, 0.4385], ["Cl", "2i", 0.1495, 0.6896, 0.0938], ["Cl", "2i", 0.2975, 0.4672, 0.8901]]}}, "values": {"formation_energy_eV_per_atom": -0.138, "energy_above_hull_meV_per_atom": 439, "cohesive_energy_eV_per_atom": 4.7, "band_gap_eV": 2.29, "gap_is_direct": false, "least_direct_gap_eV": 2.31, "density_g_per_cm3": 1.66, "volume_Å3_per_atom": 10.51, "magnetic_order": "none", "covalent_groups_of_non_metals_per_formula_unit": {"C10H9Cl2NO3": 1}, "dimensions_of_bonding": 0, "is_polar": false, "nearest_neighbours_Å": {"C–H": 1.08, "O–N": 1.23, "C–C": 1.33, "C–O": 1.34, "C–Cl": 1.72}, "neighbours": {"C1, C4, C6 and C9": "1 H at 1.08 Å and 2 C at 1.33 to 1.49 Å (C–C–C 121 to 126°)", "C2": "2 H at 1.09 and 1.10 Å (109° apart), 1 O at 1.44 Å and 1 C at 1.49 Å (O–C–C 105°)", "C3": "1 C at 1.33 Å and 2 Cl at 1.72 Å", "C5": "1 O at 1.34 Å and 2 C at 1.40 and 1.41 Å", "C7": "2 C at 1.39 and 1.41 Å and 1 N at 1.44 Å", "C8": "3 C (1 at 1.38, 1 at 1.40 and 1 at 1.50 Å)", "C10": "3 H at 1.09 Å and 1 C at 1.50 Å", "H1, H2, H3, H4, H5, H6, H7, H8 and H9": "1 C at 1.08 to 1.10 Å", "O1": "2 C at 1.34 and 1.44 Å (118° apart)", "O2 and O3": "1 N at 1.23 to 1.24 Å", "N": "2 O at 1.23 and 1.24 Å (123° apart) and 1 C at 1.44 Å", "Cl1 and Cl2": "1 C at 1.72 Å"}, "lowest_mixture_of_other_formulas": [{"formula": "C", "share_of_atoms": 0.38}, {"formula": "NH4Cl", "space_group": "P-43m", "share_of_atoms": 0.24, "formation_energy_eV_per_atom": -0.706, "structure_is_from": "the Materials Project"}, {"formula": "(H3O)Cl·2H2O", "space_group": "Cc", "share_of_atoms": 0.22, "formation_energy_eV_per_atom": -1.036, "structure_is_from": "the Materials Project"}, {"formula": "(H3O)Cl", "space_group": "R3m", "share_of_atoms": 0.1, "formation_energy_eV_per_atom": -0.969, "structure_is_from": "the Materials Project"}, {"formula": "CO2", "space_group": "Pa-3", "share_of_atoms": 0.06, "formation_energy_eV_per_atom": -1.384, "structure_is_from": "the Materials Project"}], "energy_above_that_mixture_meV_per_atom": 439}, "measured": ["The calculation began from the structure of COD 2235240 (Ren, Acta Crystallographica E, 2012, doi:10.1107/S1600536812023057)."], "notes_on_the_results": {"notes": ["DFT reaches this structure both by itself and after a learned potential has taken the relaxation's first steps. No distortion of lower symmetry was looked for, except any that an order of spins or orbitals brings, so the crystal may be unstable against one.", "Its volume ends 9% smaller and its cell's a ends 6% shorter than in the measured structure from which it began. The calculation leaves out thermal and zero-point expansion.", "The strongest bonds, judged by their lengths, form separate C₁₀H₉O₃NCl₂ groups, and the shortest contact between those is H–H at 2.30 Å. Between atoms other than H it is O–N at 2.86 Å.", "No moments survive from a start with parallel spins.", "The band gap is indirect, from the zone-boundary point k = (0.5, 0.5, 0.5) to the zone-boundary point k = (0.5, 0.5, 0). At their nearest, the two edges' k-points lie 0.30 Å⁻¹ apart. The least direct gap lies at the zone-boundary point k = (0.5, 0.5, 0.5). Here k is in the reciprocal axes of the conventional cell."]}, "run_times": {"relaxation_and_ground_state": ["The learned potential PET-MAD, first guess at the structure, which DFT may not use (50 atoms): 41 s on 4 vCPUs (AMD EPYC).", "r²SCAN+rVV10 single point, 2 runs (50 atoms, 18 k-points, spin-polarised): 6 to 7 s each on 16 vCPUs (AMD EPYC).", "r²SCAN+rVV10 relaxation, 5 runs (50 atoms): from 8 s (18 k-points, 2 steps) to 99 s (12 k-points, 13 steps) on 16 vCPUs, summing to 2.9 min.", "r²SCAN+rVV10 single point with band energies, 2 runs (50 atoms, 18 k-points): 27 s (bands at 68 k-points) and 34 s (bands at 88 k-points) on 16 vCPUs (Intel Xeon).", "Together these used 68 vCPU-minutes."]}}